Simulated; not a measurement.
{"material": "amorphous SiO₂/largely crystalline HfO₂ with an oxide layer of 75% Pa and 25% Eu", "family": "dipole layers between amorphous silica and largely crystalline hafnia", "design": {"dopant": "Pa", "codopant": "Eu", "share": 25}, "added_cations_1e14_per_cm2": {"Eu": 1.81, "Pa": 5.44}, "method": "Learned potentials made this structure. NEP89 quenched the two films, and PET-MAD relaxed them, and then, with every mass set to 25 u, melted the middle of the stack at 5000 K, held it at 3200 K for 4.5 ps, cooled it to 1400 K in 9 ps and then to 100 K, and relaxed it. r²SCAN in VASP at 420 eV (PAW, Γ point, dipole correction) then relaxed it for up to 12 steps, towards 0.12 eV/Å. Atoms tagged 0 stayed where the potentials put them, and those tagged 2 moved as one body. A threshold shift is the vacuum step of a blank, which is the same stack with a layer of HfO₂, less this stack's. The learned potential is poor for open 4f shells, so it melted Y in place of Eu, and only the DFT relaxation tells the two apart. There Eu is trivalent, with its 4f electrons held in the core, so their levels are left out of the gap. Our DFT code has no PAW file of Eu, Gd or Yb with 4f in the core, so VASP calculated these cells. The undoped ones are our DFT code's.", "check_against_measurements": "This method missed its check: for six elements, differences between mean shifts were 0.32 V off, where 0.25 was allowed and predicting no change gives 0.44. That supports a large change's direction, and not its size. The other quantities are unchecked. No measured shift was compared for Eu. No measured shift was compared for Pa.", "limits": "There is no silicon channel, gate metal or fixed charge, and the layer was put at the interface by hand. The potentials have no explicit long-range electrostatics. PET-MAD's energies favour large dipoles more than r²SCAN's do, so it probably exaggerates differences between layers. The slab's free faces can set its gap. The melt's height is fixed by an assumed volume for each oxide, which the added thickness mostly repeats.", "note": "This is one small glass. Its step scatters from glass to glass by 0.6 to 1.2 V, depending on the layer, so only the mean of many is a prediction. A state's shares are of its weight inside VASP's PAW spheres, and another division would give other shares.", "zero_of_the_shifts": "The blank only adds HfO₂ to HfO₂, which should shift nothing, yet its vacuum step lies 0.26 ± 0.05 V from that of the stack with no layer, for an unknown cause. So the zero of these shifts is unsure by about that much, and those from the blank were mostly more negative than the measured ones.", "threshold_shift_of_all_cells_V": {"mean": -0.34, "standard_error": 0.055, "cells": 128, "mean_from_the_stack_with_no_layer": -0.075}, "r2SCAN": {"vacuum_step_hafnia_less_silica_eV": -0.876, "slab_gap_eV": 2.893, "highest_filled_state_shares": {"Si": 0.0, "O": 0.95, "Hf": 0.05, "Pa": 0.0, "Eu": 0.0}, "lowest_empty_state_shares": {"Si": 0.0, "O": 0.01, "Hf": 0.0, "Pa": 0.98, "Eu": 0.0}, "threshold_shift_V": -0.632, "largest_force_left_eV_per_angstrom": 0.219, "dopants": {"Eu": {"effective_coordination_number": 6.18, "oxygen_bond_angstrom": 2.351, "share_of_its_oxygens_on_Si": 0.21, "share_of_its_oxygens_on_Hf": 0.5}, "Pa": {"effective_coordination_number": 5.36, "oxygen_bond_angstrom": 2.18, "share_of_its_oxygens_on_Si": 0.33, "share_of_its_oxygens_on_Hf": 0.44}}, "Si_O_Si_bridges": 43, "oxygens_on_one_Si": 10, "O_O_bonds": 0}, "structure_from_the_learned_potentials": {"cell_angstrom": [10.5, 10.5, 30.0], "elements": "Si O O O O O O Si O Si O O Si O Si Si O O O O O O O Si O Si Si Si O Si O O Si O Si O O O Si Si O O O O O O Si Si O O O O O O Si Si O O O O O Si Si O O O O Si O Si O Si O Hf Hf O Hf Hf Hf O O Hf Hf O O Hf Hf O Hf O O O O O O O Hf O Hf Hf O O O Hf O O O O O O Hf O O Hf O O O Hf O O O Hf O O O Hf O Hf O O O O O O O Hf Hf O Hf Hf O O O O O O O O O O Pa O O O Pa Pa O O O Pa Pa Pa O O O Eu O O O Eu", "tags": "00010101010100010110011010101001110000010110100111100011001011001011111012222121222122121121212221111221221122111111122222211221112121211221211111111111111111111111111111", "positions_angstrom": [[4.192, 7.309, 6.449], [10.113, 2.678, 7.125], [5.676, 0.878, 5.327], [3.851, 7.345, 12.215], [7.445, 2.252, 6.832], [0.461, 3.606, 17.287], [2.158, 2.069, 6.603], [3.908, 8.889, 11.473], [2.629, 6.923, 6.221], [1.819, 1.98, 12.866], [1.363, 6.406, 8.549], [2.425, 9.383, 11.059], [7.486, 5.762, 8.783], [6.693, 7.176, 8.67], [5.198, 10.013, 6.146], [8.98, 0.213, 9.804], [8.448, 8.192, 6.582], [7.681, 5.214, 10.287], [7.968, 3.454, 17.304], [10.499, 6.681, 6.182], [5.989, 3.708, 5.459], [3.786, 2.986, 10.552], [0.033, 9.682, 12.371], [3.377, 1.341, 7.399], [10.454, 0.534, 16.103], [1.363, 6.176, 6.922], [9.653, 3.113, 13.53], [5.959, 2.256, 6.209], [4.561, 9.941, 12.456], [1.162, 3.162, 7.285], [6.44, 9.789, 7.167], [2.389, 2.047, 19.057], [0.935, 6.314, 10.112], [0.765, 3.121, 13.339], [8.837, 1.728, 7.429], [5.156, 6.067, 6.089], [8.263, 9.516, 8.985], [6.666, 4.734, 7.829], [5.213, 7.354, 9.287], [2.044, 7.451, 16.787], [4.788, 8.552, 5.543], [5.989, 8.656, 14.484], [4.755, 6.021, 10.065], [4.737, 2.256, 7.309], [5.694, 2.266, 12.449], [1.644, 3.34, 8.84], [6.424, 5.077, 6.235], [9.186, 0.036, 12.706], [8.216, 9.715, 13.688], [4.412, 4.787, 12.318], [8.504, 6.676, 12.341], [8.926, 6.031, 8.1], [8.643, 1.626, 9.037], [3.774, 10.405, 6.815], [4.396, 3.123, 12.094], [8.827, 5.364, 11.47], [4.245, 7.67, 8.046], [7.83, 5.786, 5.734], [4.963, 8.614, 10.275], [1.404, 4.589, 6.598], [3.79, 5.198, 15.568], [0.798, 9.328, 10.972], [8.938, 6.659, 6.589], [8.978, 0.225, 6.817], [8.912, 4.035, 12.419], [2.813, 1.052, 8.896], [10.227, 5.383, 10.607], [2.436, 2.31, 9.9], [2.249, 5.755, 10.915], [3.781, 5.903, 11.341], [0.514, 7.8, 10.578], [8.029, 9.513, 7.375], [0.998, 8.678, 17.047], [9.473, 1.594, 24.247], [4.225, 9.427, 23.146], [0.726, 7.988, 24.67], [5.974, 1.592, 24.247], [0.664, 3.11, 19.364], [9.473, 6.843, 24.246], [4.31, 9.651, 21.011], [2.475, 8.31, 22.853], [7.723, 9.43, 23.149], [2.474, 6.84, 24.243], [5.96, 4.456, 19.17], [0.721, 5.547, 24.612], [0.724, 4.176, 23.144], [9.49, 5.945, 20.523], [7.719, 5.55, 24.619], [2.414, 0.621, 20.594], [0.612, 9.668, 21.035], [7.725, 2.742, 24.673], [5.791, 7.301, 18.852], [5.974, 3.062, 22.857], [2.381, 9.64, 19.28], [7.725, 7.991, 24.673], [4.223, 7.988, 24.672], [7.722, 4.18, 23.147], [2.625, 4.53, 18.856], [5.52, 0.883, 17.097], [6.033, 0.511, 20.558], [7.668, 9.736, 20.968], [2.474, 3.06, 22.852], [4.222, 2.739, 24.671], [4.21, 8.545, 19.243], [7.719, 0.301, 24.621], [9.462, 0.341, 22.662], [4.255, 1.662, 20.736], [7.993, 7.17, 16.619], [0.726, 2.738, 24.671], [2.469, 0.336, 22.661], [2.529, 5.753, 20.527], [4.102, 6.998, 20.655], [4.128, 4.42, 21.01], [4.284, 3.124, 19.332], [9.541, 9.648, 19.003], [0.079, 10.327, 9.889], [2.956, 8.027, 15.555], [0.724, 9.426, 23.145], [9.473, 8.315, 22.858], [5.969, 0.34, 22.661], [0.721, 0.298, 24.614], [4.224, 4.178, 23.144], [2.47, 5.586, 22.66], [6.046, 1.906, 18.909], [5.728, 9.9, 18.834], [5.974, 6.84, 24.246], [5.968, 5.589, 22.66], [6.018, 6.001, 20.449], [0.625, 1.671, 20.816], [0.865, 6.982, 20.55], [4.224, 0.297, 24.617], [7.721, 1.765, 20.788], [5.975, 8.313, 22.858], [2.772, 7.303, 18.263], [9.462, 5.59, 22.66], [7.677, 3.258, 19.391], [9.393, 0.477, 20.545], [9.474, 3.064, 22.858], [2.474, 1.591, 24.244], [0.669, 8.532, 19.178], [4.224, 5.546, 24.616], [7.824, 7.008, 20.378], [7.746, 4.538, 21.031], [0.801, 4.426, 20.953], [4.443, 0.582, 15.09], [9.455, 1.918, 18.909], [9.62, 6.125, 14.947], [9.282, 1.516, 13.356], [6.768, 1.461, 15.338], [9.301, 3.439, 15.063], [2.324, 10.492, 15.729], [8.376, 0.261, 11.299], [3.772, 10.251, 17.251], [9.415, 4.502, 19.132], [6.001, 0.385, 13.721], [8.935, 1.682, 16.548], [3.254, 2.66, 13.136], [1.801, 0.588, 13.692], [7.512, 0.119, 17.247], [9.505, 5.436, 16.852], [2.588, 3.963, 16.531], [7.927, 7.415, 14.372], [1.303, 6.021, 16.518], [4.369, 2.733, 17.261], [1.61, 1.808, 11.219], [7.671, 8.479, 18.481], [6.515, 6.038, 14.378], [9.814, 6.932, 18.551], [2.14, 2.05, 15.88], [4.564, 6.919, 14.441]]}, "structure_after_r2SCAN": {"cell_angstrom": [10.5, 10.5, 30.0], "elements": "Si O O O O O O Si O Si O O Si O Si Si O O O O O O O Si O Si Si Si O Si O O Si O Si O O O Si Si O O O O O O Si Si O O O O O O Si Si O O O O O Si Si O O O O Si O Si O Si O Hf Hf O Hf Hf Hf O O Hf Hf O O Hf Hf O Hf O O O O O O O Hf O Hf Hf O O O Hf O O O O O O Hf O O Hf O O O Hf O O O Hf O O O Hf O Hf O O O O O O O Hf Hf O Hf Hf O O O O O O O O O O Pa O O O Pa Pa O O O Pa Pa Pa O O O Eu O O O Eu", "tags": "00010101010100010110011010101001110000010110100111100011001011001011111012222121222122121121212221111221221122111111122222211221112121211221211111111111111111111111111111", "positions_angstrom": [[4.192, 7.309, 6.449], [10.113, 2.678, 7.125], [5.676, 0.878, 5.327], [3.729, 7.341, 12.151], [7.445, 2.252, 6.832], [0.4, 4.17, 17.27], [2.158, 2.069, 6.603], [3.927, 8.9, 11.495], [2.629, 6.923, 6.221], [1.757, 2.139, 12.824], [1.363, 6.406, 8.549], [2.492, 9.539, 11.089], [7.486, 5.762, 8.783], [6.693, 7.176, 8.67], [5.198, 10.013, 6.146], [8.996, 0.209, 9.784], [8.448, 8.192, 6.582], [7.643, 5.278, 10.304], [7.988, 4.125, 17.283], [10.499, 6.681, 6.182], [5.989, 3.708, 5.459], [3.818, 2.941, 10.49], [0.063, 9.732, 12.349], [3.377, 1.341, 7.399], [10.534, 1.111, 16.279], [1.363, 6.176, 6.922], [9.638, 3.23, 13.403], [5.959, 2.256, 6.209], [4.598, 9.676, 12.722], [1.162, 3.162, 7.285], [6.44, 9.789, 7.167], [2.312, 2.676, 19.051], [0.962, 6.333, 10.12], [0.737, 3.364, 13.168], [8.837, 1.728, 7.429], [5.156, 6.067, 6.089], [8.263, 9.516, 8.985], [6.666, 4.734, 7.829], [5.213, 7.354, 9.287], [1.971, 7.995, 16.959], [4.788, 8.552, 5.543], [6.139, 9.101, 14.817], [4.721, 6.038, 10.048], [4.737, 2.256, 7.309], [5.668, 2.226, 12.427], [1.644, 3.34, 8.84], [6.424, 5.077, 6.235], [9.228, 0.121, 12.641], [8.27, 9.907, 13.723], [4.457, 4.764, 12.237], [8.508, 6.841, 12.314], [8.926, 6.031, 8.1], [8.643, 1.626, 9.037], [3.774, 10.405, 6.815], [4.4, 3.132, 12.024], [8.792, 5.5, 11.456], [4.245, 7.67, 8.046], [7.83, 5.786, 5.734], [4.974, 8.633, 10.286], [1.404, 4.589, 6.598], [3.595, 5.783, 15.415], [0.867, 9.393, 10.961], [8.938, 6.659, 6.589], [8.978, 0.225, 6.817], [8.813, 4.18, 12.4], [2.813, 1.052, 8.896], [10.189, 5.494, 10.606], [2.433, 2.314, 9.884], [2.231, 5.661, 10.905], [3.759, 5.882, 11.33], [0.67, 7.849, 10.588], [8.029, 9.513, 7.375], [0.943, 9.242, 17.164], [9.389, 2.265, 24.204], [4.141, 10.098, 23.103], [0.642, 8.659, 24.627], [5.89, 2.263, 24.204], [0.6, 3.729, 19.362], [9.389, 7.514, 24.203], [4.252, 10.305, 21.0], [2.391, 8.982, 22.81], [7.639, 10.101, 23.106], [2.39, 7.511, 24.2], [5.886, 5.065, 19.177], [0.637, 6.219, 24.57], [0.64, 4.848, 23.101], [9.392, 6.586, 20.537], [7.635, 6.221, 24.576], [2.335, 1.267, 20.567], [0.532, 10.337, 21.02], [7.641, 3.413, 24.63], [5.659, 7.89, 18.852], [5.89, 3.734, 22.815], [2.314, 10.22, 19.328], [7.641, 8.662, 24.631], [4.139, 8.66, 24.629], [7.639, 4.851, 23.104], [2.566, 5.122, 18.82], [5.383, 1.492, 17.116], [5.955, 1.139, 20.519], [7.571, 10.387, 20.922], [2.39, 3.731, 22.809], [4.138, 3.41, 24.629], [4.112, 9.141, 19.328], [7.635, 0.972, 24.579], [9.378, 1.012, 22.619], [4.185, 2.3, 20.705], [7.991, 7.541, 16.573], [0.642, 3.41, 24.628], [2.386, 1.007, 22.618], [2.442, 6.413, 20.474], [4.036, 7.635, 20.725], [4.041, 5.078, 20.96], [4.214, 3.76, 19.34], [9.47, 10.279, 19.028], [0.104, 10.345, 9.862], [2.975, 8.607, 15.842], [0.641, 10.098, 23.102], [9.389, 8.986, 22.815], [5.885, 1.011, 22.619], [0.637, 0.969, 24.572], [4.14, 4.849, 23.102], [2.387, 6.257, 22.617], [5.979, 2.534, 18.875], [5.566, 10.514, 18.788], [5.89, 7.511, 24.203], [5.884, 6.26, 22.617], [5.914, 6.614, 20.455], [0.541, 2.313, 20.788], [0.754, 7.614, 20.61], [4.14, 0.968, 24.574], [7.628, 2.409, 20.754], [5.891, 8.984, 22.815], [2.604, 7.814, 18.492], [9.378, 6.261, 22.618], [7.597, 3.892, 19.372], [9.302, 1.125, 20.525], [9.39, 3.735, 22.815], [2.39, 2.262, 24.202], [0.571, 9.155, 19.264], [4.14, 6.218, 24.573], [7.707, 7.621, 20.383], [7.675, 5.168, 20.998], [0.756, 5.07, 20.91], [4.403, 0.798, 15.126], [9.37, 2.547, 18.904], [9.509, 6.345, 14.964], [9.355, 1.649, 13.11], [6.68, 1.861, 15.394], [9.253, 3.476, 14.937], [2.145, 11.059, 15.864], [8.37, 0.21, 11.263], [3.549, 11.145, 17.372], [9.372, 5.123, 19.154], [5.994, 0.56, 13.876], [8.832, 2.186, 16.629], [3.24, 2.696, 13.048], [1.632, 0.827, 13.766], [7.472, 0.719, 17.366], [9.473, 5.962, 16.991], [2.552, 4.52, 16.534], [7.939, 7.648, 14.313], [1.216, 6.596, 16.618], [4.311, 3.369, 17.251], [1.575, 1.858, 11.194], [7.597, 9.05, 18.442], [6.335, 6.526, 14.182], [9.701, 7.575, 18.613], [2.208, 2.666, 15.7], [4.441, 7.613, 14.427]]}, "run_times": ["melt and quench of 2 cells with the learned potential PET-MAD, 64 runs (170 atoms): 2,748 to 5,863 s each on 4 vCPUs (AMD EPYC, Intel Xeon).", "r²SCAN relaxation in VASP, 128 runs (170 atoms): 1,240 to 6,112 s each on 16 vCPUs (AMD EPYC, Intel Xeon).", "HSE06 single point in VASP, 4 runs (170 atoms): 1,778 to 3,280 s each on 16 vCPUs (AMD EPYC)."]}